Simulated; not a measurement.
{"title": "Electromigration: the electrons' wind on dissolved Zr as it jumps into a vacancy of Mo", "method": "Plane-wave PAW DFT, at 570 eV with a Fermi–Dirac smearing of 0.1 eV and no spin–orbit coupling, in a cell of 64 sites at the cold lattice. r²SCAN relaxed this named jump's ends, from shaken starts, and its path, by a nudged elastic band of five images, and searched its start and top for lower electronic states. Other routes through the crystal weren't searched here. On a spline through that band, and with no further relaxation, 9 images (half of them by symmetry) gave self-consistent Hamiltonians on 5×5×5 k-points, which the program projected on s, p and d orbitals on 2×2×2. The highest energy is that of a parabola through the top three. The wind is from our own script, and not from that program. It sets each Hamiltonian into the infinite crystal, solves for the scattered waves at the Fermi level (broadened by 0.06 eV) to all orders, fills them as a current would with one relaxation time for all, and sums their work on the atom and its yielding neighbours. Between images it interpolates the Hamiltonians by a cubic, and takes more points of that wherever the force peaks. PBEsol, RPBE and LAK take the same path, scaled to each one's own volume of the crystal, and start from the same spin state. This is a jump in the bulk, whereas atoms in a thin line mostly move along its boundaries and faces. LAK's energies aren't given.", "our tests": "From cells of 64 sites to ones of 108 or 125, r²SCAN's K changed by 1 to 11% for the own atoms of Al, Cu and Mo, by 9 µΩ·cm (over half of a value near zero) for Rh's, and by 40% for Ni in NiAl. From about 100 sites to twice as many, it changed by 7% for that jump and by 4% for one of Al in CuAl2. Twice as many images changed it by 2% or less for Mn in Cu and Nb in Al3Nb, by 3 and 12 µΩ·cm (17% and nearly all, of values near zero) for Ir in IrAl and Rh in RhSi, and by 6 to 48% for Co in Cu, Rh, Ir, W and Co2Si, whose electronic state seems to switch on the way. A band of 11 images changed it by at most 5% in five crooked jumps, and twice the broadening raised Mo's by 11%. On unrelaxed jumps in PBEsol, a rough second route through the program's own linear response gave the force at the top within about 15% in Cu and Al and 35% in Mo. The single relaxation time is untested, and matters most where electrons and holes nearly cancel.", "lab check": "This method missed its lab check. Against 14 firmly measured effective charges times resistivities, nearly all in noble or simple metals, the main method had the wrong sign in 1 (sodium, whose cold cell distorted), and erred by a factor of 1.7 on average, with a wrong sign counted as tenfold. Against 14 less certain ones it had the wrong sign in 4, and the factor was 3.3. In transition metals its sign was wrong in 3 of 4. Most measurements include the direct force, and laboratories differ severalfold. We found none for Ru, Mo, Rh, Ir, W or a compound.", "host": {"formula": "Mo", "structure": "bcc", "space group": "Im-3m (229)", "a, b and c in r²SCAN, Å": [3.151, 3.151, 3.151]}, "jump": {"sites": "from the Mo site to another", "length, Å": 2.73, "in units of a, b and c": [0.5, 0.5, 0.5]}, "result": {"about": "K is the current's work over the whole jump, divided by the jump's length, the charge e and the current density. It's negative where the atom is pushed along the electrons' flow, towards the anode, and K over the metal's resistivity is the wind's part of this jump's effective charge Z*. The field's direct force isn't in it. An element's measured Z* combines all the jumps that carry it through the crystal, and a solute's also has the flow of vacancies around it.", "the wind's coefficient K, in µΩ·cm, for a current along the jump": {"r²SCAN": 72, "PBEsol": 75, "RPBE": 75, "LAK": 72}, "K with the Fermi level 0.05 eV lower and higher, in r²SCAN": [69, 77], "direction": "As calculated, with the current along the jump, the wind pushes it against the electrons' flow in each method, and their range is 4% of their mean. K's real sign may be the opposite, since this method often had the wrong sign against the few, uncertain measurements in transition metals.", "the size of its mean force at 10 MA/cm², in r²SCAN, eV/µm": 0.072, "the highest energy over the start, with no current, eV": {"r²SCAN": 0.85, "PBEsol": 0.79, "RPBE": 0.76}, "rates": {"about": "The common logarithm of (kT/h) exp(−E/kT), per second, for this jump once the vacancy is there, with the highest energy as E. The prefactor is assumed, so it may be a power of ten or two off. In our tests, larger cells changed such barriers by up to 7%, or by up to about 2.5 powers of ten at 105 °C.", "105 °C": {"r²SCAN": 1.6, "PBEsol": 2.4, "RPBE": 2.8}, "400 °C": {"r²SCAN": 6.8, "PBEsol": 7.2, "RPBE": 7.5}}}, "along the path, in r²SCAN": {"the atom's progress along the jump at each image, Å": [0.19, 0.45, 0.74, 1.06, 1.36, 1.67, 1.98, 2.28, 2.54], "energy at each image, eV": [0.0, 0.18, 0.57, 0.81, 0.85, 0.81, 0.57, 0.18, 0.0], "K in each stretch between images, µΩ·cm": [84, 44, 80, 127, 126, 80, 44, 84], "its nearest atoms in r²SCAN, Å": {"at the start": ["3 Mo at 2.75", "3 Mo at 2.82", "1 Mo at 2.95", "3 Mo at 3.08", "3 Mo at 3.25"], "at the top": ["1 Mo at 2.73", "5 Mo at 2.74"]}, "the whole defect's resistivity, µΩ·cm per at.%": {"by our script, with Ziman's formula, along the jump": {"at the start": 8.54, "at the middle image": 10.5}, "at the start, as a mean over directions": {"by that formula": 9.07, "by the program's own solver, in r²SCAN": 8.09}}}, "series": ["The electrons' wind on dissolved Zr in conductors for wiring", "The electrons' wind on atoms that jump 2.73 Å into a vacancy of Mo"], "structures, in r²SCAN": {"crystal": {"primitive vectors, Å": [[-1.5755, 1.5755, 1.5755], [1.5755, -1.5755, 1.5755], [1.5755, 1.5755, -1.5755]], "atoms, Å": ["Mo 0 0 0"], "supercell, in primitive vectors": [[4, 0, 0], [0, 4, 0], [0, 0, 4]]}, "the jump's two sites, Å": [[0.0, 0.0, 0.0], [1.5755, 1.5755, 1.5755]], "the atom and its nearest at the start, from its first site": ["Zr 0.108 0.109 0.108", "Mo 1.624 1.626 -1.61", "Mo -1.609 1.626 1.626", "Mo 1.627 -1.609 1.627", "Mo -1.585 1.599 -1.585", "Mo -1.585 -1.586 1.598", "Mo 1.6 -1.585 -1.584", "Mo -1.595 -1.595 -1.595", "Mo 3.188 -0.008 -0.008", "Mo -0.01 3.188 -0.01", "Mo -0.009 -0.01 3.188", "Mo 0.002 -3.137 0.001", "Mo 0.001 0.002 -3.138", "Mo -3.138 0.002 0", "Mo 0.023 3.131 3.13", "Mo 3.132 3.133 0.022", "Mo 3.133 0.022 3.132"], "the atom and its nearest at the top, from its first site": ["Zr 0.788 0.788 0.788", "Mo 1.628 1.631 -1.674", "Mo -0.053 -0.056 3.25", "Mo 3.25 -0.054 -0.057", "Mo -1.675 1.629 1.633", "Mo -0.054 3.252 -0.058", "Mo 1.63 -1.676 1.634", "Mo -0.006 3.12 3.118", "Mo 1.581 -1.545 -1.542", "Mo -1.546 -1.546 1.58", "Mo -1.546 1.582 -1.544", "Mo 3.121 3.122 -0.005", "Mo 3.122 -0.006 3.12", "Mo 1.572 4.669 1.572", "Mo -3.094 0.004 0.001", "Mo 4.669 1.571 1.574", "Mo 1.573 1.572 4.669", "Mo 0.004 -3.093 0.003", "Mo 0.002 0.004 -3.094", "Mo 3.14 3.139 3.141", "Mo -1.564 -1.564 -1.566"]}, "run_times": ["r²SCAN relaxation of the perfect crystal (1 atoms): 5 s on 8 vCPUs (AMD EPYC).", "r²SCAN relaxations and nudged elastic band in the DFT code (63 atoms): 5,317 s on 16 vCPUs (Intel Xeon 6975P-C).", "r²SCAN single points along a jump, with their models in local orbitals, in the DFT code (63 atoms): 1,518 s on 16 vCPUs (AMD EPYC 9755).", "PBEsol stresses of the perfect crystal, for its volume, in the DFT code (1 atoms): 10 s on 8 vCPUs (AMD EPYC).", "PBEsol single points along a jump, with their models in local orbitals, in the DFT code (63 atoms): 1,061 s on 16 vCPUs (Intel Xeon).", "RPBE stresses of the perfect crystal, for its volume, in the DFT code (1 atoms): 6 s on 8 vCPUs (AMD EPYC).", "RPBE single points along a jump, with their models in local orbitals, in the DFT code (63 atoms): 1,044 s on 16 vCPUs (Intel Xeon 6975P-C).", "LAK stresses of the perfect crystal, for its volume, in the DFT code (1 atoms): 7 s on 8 vCPUs (AMD EPYC).", "LAK single points along a jump, with their models in local orbitals, in the DFT code (63 atoms): 1,302 s on 16 vCPUs (AMD EPYC 9755).", "r²SCAN residual resistivity in the DFT code (63 atoms): 176 s on 16 vCPUs (Intel Xeon)."]}